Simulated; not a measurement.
{"material": "amorphous Si₆₆Al₃₄ oxide", "family": "silicate glasses and oxynitrides", "design": {"base": "Si", "second": "Al", "second_percent": 34, "third": null, "third_percent": 0, "fourth": null, "fourth_percent": 0, "nitrogen": 0}, "nominal_atomic_percent": {"Al": 12.01, "O": 64.66, "Si": 23.32}, "method": "One cell of this glass, which learned potentials quenched from the melt and DFT then relaxed. One cell's values scatter about the glass's. Springs kept the hot anions from pairing. So fast a quench leaves more disorder than a real glass has, and the composition may really crystallise or unmix. VASP then calculated the cells in r²SCAN+rVV10 at one k-point, without spin. A learned potential proposes how the ions follow a strain or a field, and directions in which it slides are pinned. That can leave one cell's modulus a fifth too high. The moduli are Voigt's averages, an upper bound. Neighbours are counted within 1.32 times the cation's usual distance to its three nearest anions, and their means are over the cations. The mean bond length averages each kind of bond's median. The formation energy is from the elements' crystals and molecules, with no correction. The electrons' responses are plain r²SCAN's. The spectrum is of independent electrons on a finer mesh, with the empty bands raised by HSE06's shift. Tauc's line is fitted where α is 30,000 to 200,000 per cm, and no gap is given where it ends well below the cells' lowest transitions. The index is at 633 nm, from ε∞ in a finite field, with that spectrum's dispersion.", "check_against_measurements": {"summary": "Against measurements on dense films and bulk glasses of oxides and oxynitrides, this method's mean error, and its root-mean-square error in a change, were: density 1% low and 5% (45 cases); Young's modulus 18% low and 21% (29 cases); index 1% high and 3% (34 cases); dielectric constant κ 3% low and 37% (76 cases); Tauc gap 13% low and 23% (31 cases, and 1 with no value). Over amorphous materials of all sorts, they were 1% high and 2% for 50 bond lengths, and 1% high and 13% for 53 coordination numbers. No formation energy or thermal conductivity was compared.", "properties": {"density": {"bar": "met", "least_change_taken_as_resolved": "12%"}, "Young's modulus": {"bar": "missed, with an error in a change of 21% (23% among films), against a bar of 11% and 64% for predicting no change", "least_change_taken_as_resolved": "26%"}, "refractive index": {"bar": "missed, with an error in a change of 4.1% among films, against a bar of 3.5% and 19% for predicting no change", "least_change_taken_as_resolved": "7%"}, "dielectric constant κ": {"bar": "missed, with an error in a change of 37% (45% among films), against a bar of 15% and 90% for predicting no change", "least_change_taken_as_resolved": "45%"}, "Tauc gap": {"bar": "missed, with an error in a change of 23%, against a bar of 9% and 39% for predicting no change", "least_change_taken_as_resolved": "26%"}, "mean bond length": {"bar": "missed, with an error in a change of 2.7% among films, against a bar of 2% and 22% for predicting no change", "least_change_taken_as_resolved": "4%"}, "mean coordination number": {"bar": "missed, with an error in a change of 13% (15% among films), against a bar of 10% and 69% for predicting no change", "least_change_taken_as_resolved": "17%"}}}, "atoms_in_the_cell": {"Al": 12, "O": 64, "Si": 23}, "density_g_per_cm3": 2.449, "youngs_modulus_gpa": 85.589, "mean_coordination": 4.057, "mean_bond_length_angstrom": 1.68, "formation_energy_ev_per_atom": -3.005, "bulk_modulus_gpa": 57.186, "shear_modulus_gpa": 34.221, "failures": [], "structure_from_the_learned_potential": {"cubic_cell_side_angstrom": 11.069, "positions_angstrom": {"Al": [[8.769, 2.898, 5.476], [6.854, 0.959, 5.744], [4.979, 10.715, 10.981], [2.121, 1.341, 1.129], [0.464, 10.693, 3.588], [3.026, 5.942, 4.419], [7.437, 9.399, 1.434], [5.132, 7.406, 5.516], [7.885, 8.797, 4.663], [10.869, 0.751, 6.803], [5.495, 7.721, 0.687], [6.335, 3.855, 7.436]], "O": [[8.107, 10.484, 8.746], [7.817, 7.027, 4.379], [0.866, 9.001, 3.642], [2.192, 3.598, 7.458], [9.81, 7.357, 10.419], [7.404, 7.72, 0.749], [8.331, 5.377, 0.15], [7.684, 10.284, 6.067], [10.441, 10.576, 9.942], [3.407, 5.193, 9.422], [3.297, 7.442, 5.53], [7.272, 5.34, 7.397], [7.248, 7.029, 9.416], [7.837, 1.153, 1.888], [3.944, 10.338, 5.708], [10.885, 5.238, 0.499], [10.111, 0.323, 2.979], [5.706, 9.495, 1.007], [4.362, 3.206, 0.086], [5.396, 6.747, 2.08], [6.929, 3.117, 0.388], [5.903, 8.803, 4.715], [2.482, 2.827, 1.844], [4.525, 4.277, 2.56], [2.983, 8.631, 7.875], [3.487, 1.866, 5.87], [5.744, 1.063, 10.49], [9.352, 3.229, 1.32], [5.887, 0.413, 4.35], [5.702, 7.341, 7.126], [2.855, 5.255, 0.844], [4.094, 9.892, 3.208], [0.196, 7.619, 1.49], [1.113, 1.281, 10.852], [5.932, 3.283, 8.996], [7.17, 2.74, 6.3], [4.86, 5.995, 4.429], [4.496, 9.732, 9.68], [8.949, 4.505, 4.891], [8.729, 1.458, 10.456], [9.644, 8.833, 4.909], [10.044, 2.106, 6.28], [2.477, 8.738, 1.637], [0.692, 0.937, 8.223], [2.683, 4.325, 4.929], [10.072, 10.02, 7.136], [8.202, 8.074, 7.313], [8.228, 1.373, 4.491], [3.254, 0.224, 7.976], [1.993, 6.619, 3.248], [6.963, 4.843, 3.263], [9.332, 5.637, 2.586], [5.647, 0.828, 7.024], [4.205, 7.249, 10.738], [1.849, 10.096, 9.733], [3.533, 0.114, 0.918], [0.841, 8.2, 6.364], [8.395, 10.104, 0.277], [7.891, 9.918, 3.12], [2.203, 6.166, 7.362], [1.511, 6.867, 10.358], [4.396, 4.34, 6.961], [0.464, 10.779, 5.4], [1.795, 0.169, 2.539]], "Si": [[0.773, 0.254, 9.664], [3.0, 6.217, 10.631], [5.524, 5.465, 2.989], [5.731, 2.666, 10.449], [2.298, 7.683, 6.821], [8.902, 10.946, 10.122], [4.126, 0.573, 6.689], [1.364, 7.913, 2.56], [3.012, 10.168, 2.1], [10.854, 9.275, 5.806], [8.439, 9.691, 7.39], [8.217, 2.228, 0.725], [9.472, 4.832, 1.189], [3.145, 3.392, 6.13], [3.173, 9.916, 8.837], [8.258, 6.887, 10.67], [3.557, 3.878, 1.317], [0.102, 6.79, 0.107], [4.998, 10.188, 4.488], [7.103, 6.889, 7.786], [8.314, 5.561, 3.87], [3.036, 4.902, 7.931], [8.534, 0.468, 3.166]]}}, "structure_relaxed_by_dft": {"cubic_cell_side_angstrom": 11.057, "positions_angstrom": {"Al": [[8.742, 2.896, 5.49], [6.842, 0.96, 5.733], [4.987, 10.704, 10.971], [2.133, 1.34, 1.125], [0.468, 10.69, 3.575], [3.027, 5.933, 4.408], [7.427, 9.396, 1.435], [5.131, 7.396, 5.506], [7.871, 8.796, 4.652], [10.851, 0.733, 6.8], [5.493, 7.71, 0.693], [6.306, 3.859, 7.42]], "O": [[8.102, 10.502, 8.722], [7.8, 7.02, 4.402], [0.869, 8.998, 3.636], [2.187, 3.583, 7.434], [9.801, 7.351, 10.397], [7.401, 7.719, 0.758], [8.323, 5.377, 0.169], [7.674, 10.267, 6.042], [10.427, 10.574, 9.936], [3.396, 5.174, 9.415], [3.298, 7.432, 5.515], [7.249, 5.338, 7.384], [7.234, 7.016, 9.414], [7.818, 1.167, 1.89], [3.934, 10.313, 5.706], [10.881, 5.236, 0.505], [10.098, 0.326, 2.974], [5.698, 9.484, 1.016], [4.339, 3.187, 0.078], [5.394, 6.739, 2.086], [6.909, 3.133, 0.389], [5.896, 8.794, 4.702], [2.481, 2.819, 1.859], [4.547, 4.255, 2.546], [2.984, 8.617, 7.868], [3.497, 1.852, 5.862], [5.756, 1.062, 10.483], [9.336, 3.236, 1.339], [5.868, 0.421, 4.343], [5.683, 7.346, 7.124], [2.861, 5.253, 0.851], [4.078, 9.882, 3.202], [0.189, 7.622, 1.486], [1.128, 1.288, 10.831], [5.916, 3.282, 8.979], [7.131, 2.745, 6.279], [4.862, 5.981, 4.428], [4.506, 9.716, 9.672], [8.95, 4.499, 4.906], [8.719, 1.478, 10.447], [9.63, 8.824, 4.891], [9.977, 2.075, 6.327], [2.477, 8.721, 1.62], [0.706, 0.915, 8.205], [2.699, 4.309, 4.905], [10.061, 10.008, 7.116], [8.185, 8.071, 7.32], [8.214, 1.376, 4.492], [3.255, 0.221, 7.982], [1.996, 6.612, 3.24], [6.972, 4.833, 3.265], [9.336, 5.649, 2.602], [5.651, 0.8, 7.022], [4.218, 7.233, 10.716], [1.848, 10.07, 9.733], [3.536, 0.112, 0.903], [0.843, 8.191, 6.35], [8.364, 10.107, 0.265], [7.877, 9.921, 3.114], [2.206, 6.154, 7.345], [1.516, 6.864, 10.347], [4.395, 4.326, 6.955], [0.465, 10.776, 5.386], [1.791, 0.166, 2.519]], "Si": [[0.779, 0.251, 9.656], [3.003, 6.21, 10.62], [5.529, 5.45, 2.989], [5.718, 2.667, 10.434], [2.3, 7.673, 6.808], [8.887, 10.953, 10.105], [4.126, 0.558, 6.691], [1.365, 7.905, 2.552], [3.007, 10.153, 2.083], [10.847, 9.263, 5.783], [8.426, 9.687, 7.375], [8.199, 2.245, 0.729], [9.471, 4.837, 1.206], [3.152, 3.381, 6.112], [3.174, 9.894, 8.837], [8.25, 6.883, 10.665], [3.554, 3.867, 1.32], [0.105, 6.788, 0.102], [4.985, 10.176, 4.478], [7.086, 6.886, 7.784], [8.316, 5.56, 3.884], [3.027, 4.888, 7.923], [8.521, 0.477, 3.163]]}}, "run_times": ["melt and quench on the learned potential PET-MAD-S 1.6, 6 runs (99 to 102 atoms): 3,842 to 4,333 s each on 4 vCPUs (AMD EPYC, Intel Xeon).", "r²SCAN+rVV10 relaxation in VASP, 6 runs (99 to 102 atoms): 175 to 383 s each on 16 vCPUs (AMD EPYC, Intel Xeon).", "r²SCAN response to a field in VASP, 4 runs (99 to 102 atoms): 692 to 1,531 s each on 16 vCPUs (AMD EPYC, Intel Xeon).", "r²SCAN+rVV10 force constants in VASP, 4 runs (99 to 102 atoms): 385 to 464 s each on 16 vCPUs (AMD EPYC, Intel Xeon).", "r²SCAN+rVV10 elastic constants in VASP, 6 runs (99 to 102 atoms): 600 to 1,109 s each on 16 vCPUs (AMD EPYC, Intel Xeon).", "HSE06 levels in VASP, 4 runs (99 to 102 atoms): 95 to 164 s each on 16 vCPUs (AMD EPYC, Intel Xeon).", "r²SCAN optical spectrum in VASP, 4 runs (99 to 102 atoms): 328 to 402 s each on 16 vCPUs (AMD EPYC, Intel Xeon).", "r²SCAN response to a field in VASP (again, by damped steps, as the Born charges had missed their sum rule), 2 runs (99 to 102 atoms): 1,189 to 1,891 s each on 16 vCPUs (AMD EPYC, Intel Xeon)."]}